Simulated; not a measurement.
{"property": "migration barrier, by several methods", "host": "ZrO2", "host_structure": "monoclinic", "defect": "interstitial C", "charge": -2, "unpaired_electrons": 0, "definition": "The highest point of the lowest path that was found on which the guest can travel without end in at least one direction, counted from the defect's lowest form (a form is a relaxed local minimum), at a fixed charge and spin. As for diffusion in equilibrium, the path needn't pass through that form, though a guest that starts there has to get out of it first. The guest may take a host atom's site while that atom stays beside it (within 3.3 Å for the lowest form, unless the path has a lower one, and about 4.7 Å on the way, or 0.3 Å more in the larger cell). It leaves out the energy to form the defect, and any trapping at others. That path is r²SCAN's, for travel within the (1 0 0) plane. A rough first look in r²SCAN tried the charges +4, +2, 0 and −2. This one was taken as the lowest of those over part of the gap. It needn't be the stable one at a given Fermi level.", "in_every_method": "The structures are r²SCAN's, in fixed supercells on the host's r²SCAN lattice, and the other methods' values are at those. A method shares the doubts of those that it builds on. There is no zero-point, thermal or spin–orbit term, and the two functionals have no added dispersion term. The values are for supercells with no spin polarisation, and a state with opposite moments on two parts of the defect can be lower. A charged cell has a uniform background, and no correction, which would nearly cancel in a barrier.", "check_against_measurements": "The only measured barriers of interstitials in oxides were of H, Li and He in TiO₂, SnO₂ and In₂O₃. The methods agreed far better with each other than with those. The search can miss a lower form or path, which no later method would mend, and a measured barrier can include trapping or be along a harder direction.", "methods": [{"method": "r²SCAN", "program": "dft", "how": "Plane-wave PAW DFT, on the host's r²SCAN lattice, with the supercell fixed and all atoms free. Forms were relaxed from many starts and joined by climbing-image elastic bands, in r²SCAN at 420 eV, in 96 sites with one mean-value k-point. The search then went on from its low forms and hops in 240 sites with the Γ point. In all it took 136 relaxations and 113 bands in r²SCAN. r²SCAN's barrier is from single points on the deciding structures, at 520 eV with one mean-value k-point. Those runs were made earlier, and aren't among the times below.", "known_error": "It missed 5 measured barriers in oxides by 0.42 eV on average (at worst 1.16 too low).", "barrier_eV": 1.97}, {"method": "HSE06", "program": "dft", "how": "r²SCAN's value, plus the change from r²SCAN to HSE06 in self-consistent single points, in 96 sites at 520 eV with one mean-value k-point.", "known_error": "It missed 5 measured barriers in oxides by 0.44 eV on average (at worst 1.17 too low).", "barrier_eV": 2.03}, {"method": "RPA+ on r²SCAN's orbitals", "program": "dft", "how": "r²SCAN's value, plus the change from r²SCAN to exact exchange with random-phase correlation and a local short-range correction, evaluated once on r²SCAN's orbitals. That is for the whole cell of 96 sites at 500 eV, without the cores' correlation, at the one k-point (½, ½, 0).", "known_error": "It missed 5 measured barriers in oxides by 0.47 eV on average (at worst 1.16 too low). Another k-point moved its change by up to 0.24 eV in a test with a small gap, and by 0.03 or less in four others.", "barrier_eV": 1.98, "each_run_with_its_scf": ["28.4 minutes on 32 vCPUs, with 28 GiB", "37.7 minutes on 32 vCPUs, with 28 GiB"]}, {"method": "RPA+ on HSE06's orbitals", "program": "dft", "how": "HSE06's value, plus the change from HSE06 to exact exchange with random-phase correlation and a local short-range correction, evaluated once on HSE06's orbitals. That is for the whole cell of 96 sites at 500 eV, without the cores' correlation, at the one k-point (½, ½, 0).", "known_error": "It missed 5 measured barriers in oxides by 0.47 eV on average (at worst 1.16 too low). Other k-points moved its change by up to 0.05 eV in five hops in Si and Ge.", "barrier_eV": 2.0, "each_run_with_its_scf": ["36.3 minutes on 32 vCPUs, with 40 GiB", "35.1 minutes on 32 vCPUs, with 40 GiB"]}, {"method": "CCSD(T) embedded in RPA+", "program": "dft", "how": "The value in RPA+ on HSE06's orbitals, plus the change when coupled cluster with singles, doubles and perturbative triples replaces it for 62 electrons on and around 1 C, 2 O and 5 Zr, in the same cell and at the same k-point. It keeps about 8 to 11 virtual natural orbitals for each occupied one, with an MP2 correction for more. The rest of the crystal stays in RPA+.", "known_error": "It missed 5 measured barriers in oxides by 0.46 eV on average (at worst 1.13 too low). A larger region or more virtual orbitals moved it by up to 0.03 eV in five simple closed-shell hops.", "barrier_eV": 1.93, "each_run_with_its_scf_and_rpa": ["77.0 minutes on 32 vCPUs, with 43 GiB", "78.0 minutes on 32 vCPUs, with 42 GiB"]}], "warnings_in_those_runs": {"correlation_precision": "With these settings, the correlated method runs partly below double precision."}, "structures": {"about": "r²SCAN's places in the smaller cell, in Å, of the atoms near the change, at the minimum and then at the saddle, where like atoms are paired by nearness. The saddle needn't lie beside the minimum, so the arrows needn't show a single hop, and an atom's periodic image may be nearer to the guest than the place that is shown. A star marks CCSD(T)'s region.", "unit_cell_ang": [[5.154, 0.0, 0.0], [0.0, 5.226, 0.0], [-0.872, 0.0, 5.259]], "supercell_ang": [[-1.744, 0.0, 10.518], [9.436, 0.0, 5.259], [-0.872, 10.451, 5.259]], "atoms": ["C* 0.00 0.00 0.00 → -2.09 0.55 -1.11", "O* -2.44 0.41 -0.92 → -3.07 -0.15 -1.85", "O* 0.94 -0.82 -0.61 → 0.15 -0.03 0.00", "Zr* -4.06 1.56 -1.21 → -4.05 1.55 -1.23", "Zr* -1.09 -1.06 -1.62 → -1.02 -1.12 -1.69", "Zr* -1.53 1.07 0.91 → -1.59 1.08 0.93", "Zr* 0.66 -1.49 1.43 → 0.65 -1.52 1.39", "Zr* 1.13 1.49 -1.23 → 1.04 1.53 -1.21", "O -4.71 0.07 -2.62 → -5.09 0.21 -2.66", "Zr -3.60 -1.50 -3.82 → -3.50 -1.45 -3.76", "O 0.45 0.12 -2.77 → 0.60 0.04 -2.67", "O -2.86 -2.19 -1.92 → -2.61 -2.53 -2.08", "O -0.58 -2.70 -0.22 → -0.42 -2.60 -0.23", "O -1.90 -0.38 -3.54 → -1.62 -0.63 -3.78", "O 2.43 -2.27 -2.02 → 2.34 -2.16 -1.90", "O 3.03 0.61 -1.02 → 2.86 0.49 -0.96", "O -3.31 2.25 0.68 → -3.33 2.20 0.75", "O -0.45 0.06 2.69 → -0.44 0.05 2.62", "O 2.42 -0.38 1.70 → 2.31 -0.45 1.63", "O 1.85 -3.08 0.72 → 1.88 -3.06 0.72", "O -0.46 2.74 -0.23 → -0.47 2.73 -0.20", "O -2.79 -0.39 1.74 → -2.77 -0.41 1.69", "O -5.17 0.00 0.01 → -5.17 0.00 0.02", "O -2.86 3.07 -1.92 → -2.92 3.18 -1.89", "Zr 1.11 -3.62 -1.19 → 1.16 -3.70 -1.21", "O 1.91 2.23 0.69 → 1.83 2.23 0.71", "O 0.01 -2.61 -2.85 → 0.12 -2.70 -2.89", "Zr 4.04 -1.06 -1.65 → 4.04 -1.05 -1.61"]}, "run_times": ["r²SCAN single point, in the DFT code, 2 runs (97 atoms): 10 to 12 s each on 16 vCPUs (AMD EPYC).", "HSE06 single point, in the DFT code, 2 runs (97 atoms): 61 to 65 s each on 16 vCPUs (AMD EPYC).", "RPA+ single point on r²SCAN's orbitals, in the DFT code, 2 runs (97 atoms): 1,706 to 2,264 s each on 32 vCPUs (AMD EPYC).", "RPA+ single point on HSE06's orbitals, in the DFT code, 2 runs (97 atoms): 2,108 to 2,179 s each on 32 vCPUs (AMD EPYC).", "CCSD(T) within RPA+ single point on HSE06's orbitals, in the DFT code, 2 runs (97 atoms): 4,623 to 4,684 s each on 32 vCPUs (AMD EPYC)."]}